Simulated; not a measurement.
{"formula": "La2Mg4RhAg", "space_group": "Amm2", "property": "plasma frequency and Fermi velocity", "method": {"name": "r²SCAN", "program": "The DFT code and BoltzTraP2 26.3.1", "known_error": "In our tests on 28 metals, its plasma frequencies missed the measured ones by 13% in the median and were mostly too high, most of all in the magnets Fe and FeSn, at 1.7 and 2.6 times the measured."}, "notes": ["BoltzTraP2 interpolated the bands from 460 irreducible k-points. The sums over the Fermi surface are at 300 K, without spin–orbit coupling. The plasma frequency is Drude's, unscreened. All electrons are taken to have one mean free path λ, which isn't calculated. Correlations that make electrons heavier are left out."], "structure": {"cell": {"a": 8.195, "b": 4.533, "c": 10.453}, "sites": [["La", "2a", 0, 0, 0], ["La", "2b", 0.5, 0, 0.108], ["Mg", "4c", 0.1879, 0, 0.7046], ["Mg", "4c", 0.2937, 0, 0.3929], ["Rh", "2a", 0, 0, 0.248], ["Ag", "2b", 0.5, 0, 0.8212]], "relaxed_in": "r²SCAN", "starting_structure": "a calculated one from the Open Quantum Materials Database"}, "values": {"plasma_frequency_eV": 2.89, "rms_fermi_velocity_1e5_m_per_s": 3.85, "resistivity_times_mean_free_path_1e-16_ohm_m2": 24.1, "lowest_plasma_frequency_eV": 2.0, "highest_plasma_frequency_eV": 3.77, "resistivity_times_mean_free_path_along_best_axis_1e-16_ohm_m2": 14.8, "resistivity_times_mean_free_path_along_worst_axis_1e-16_ohm_m2": 43.2}, "ground_state": {"method": "r²SCAN", "program": "dft", "energy_above_hull_meV_per_atom": 0, "magnetic_order": "none"}, "notes_on_the_results": {"notes": ["The plasma frequency is 3.77 eV along b, 2.60 along a and 2.00 along c, with a root mean square of 2.89. On their own k-mesh, these sums have 0.52 states per eV and atom at the Fermi level.", "The resistivity times λ is 14.8 × 10⁻¹⁶ Ω m² along b, 29.6 along a and 43.2 along c, with a harmonic mean of 24.1."]}, "run_times": {"this_property": ["r²SCAN single point with band energies (8 atoms, 240 k-points, bands at 75 k-points): 29 s on 4 vCPUs (AMD EPYC).", "r²SCAN single point with band energies, 4 runs (8 atoms, 240 k-points): from 17 s (bands at 193 k-points) to 25 s (bands at 320 k-points) on 16 vCPUs (AMD EPYC), summing to 89 s.", "BoltzTraP2, band interpolation and Boltzmann transport, 3 runs (8 atoms, 5 bands): from 4 s (75 irreducible k-points) to 5 s (460 irreducible k-points) on 4 vCPUs (AMD EPYC), summing to 13 s.", "Together these used 27 vCPU-minutes."]}}